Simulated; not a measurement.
{"formula": "Y4GeSe2", "space_group": "Cmcm", "property": "magnetic ground state among collinear orders", "method": {"name": "r²SCAN+rVV10", "program": "dft", "known_error": "On metals with no moment on V to Ni or in an f shell in our tests, it told rightly whether a magnet has a net moment or is an antiferromagnet in 4 of 7, gave moments to 7 of 18 that have no magnetic order, and made weak magnets' moments several times too large. Its competing phases and elements may have used any of our builds. Put on one zero, their energies agreed within 0.13 meV per atom in nine of ten, but about one magnetic run in fifty ended in another state."}, "notes": ["The moments are spins alone, and a site's is that within a sphere whose radius is about 0.4 of its atom's shortest bond.", "A label such as Y1 counts that element's sites, in the structure's order."], "caution": "Some of these results are doubtful; see the notes after them.", "structure": {"cell": {"a": 4.035, "b": 13.075, "c": 13.486}, "sites": [["Y", "4a", 0, 0, 0], ["Y", "4c", 0, 0.4516, 0.25], ["Y", "8f", 0, 0.2798, 0.6263], ["Ge", "4c", 0, 0.1068, 0.25], ["Se", "8f", 0, 0.3617, 0.0639]], "relaxed_in": "r²SCAN+rVV10", "starting_structure": "a calculated one from the Alexandria database"}, "values": {"magnetic_order": "antiferromagnetic", "kind_of_order_is_decided_in_this_method": true, "net_moment_μB_per_formula_unit": 0.0, "site_moments_μB": {"Y1": [0.06, -0.06], "Y3": [0.09, -0.09]}, "list_of_orders": [{"order": "the ground state's order", "energy_meV_per_magnetic_atom": -5.0}, {"order": "no moments", "energy_meV_per_magnetic_atom": 0}]}, "ground_state": {"method": "r²SCAN+rVV10", "program": "dft", "energy_above_hull_meV_per_atom": 90}, "notes_on_the_results": {"notes": ["By their coarse meshes of k-points, the list's energies can be several meV off.", "Spins are parallel out to 3.91 Å, and opposed in half of the Y3–Y3 pairs at 4.04 Å and in all of the Y1–Y3 pairs at 4.04 Å. The spins form alternating (120) layers, 1.7 Å apart. The pairs that Se bridges at over 140° are Y–Se–Y at 5.71 Å (179°), all opposed. Only some starts reach its moments, and DFT often gives such a metal moments that the real one lacks, so this one's may not be real.", "This is the lowest state found from nine collinear starts. The list's distances and energies, per magnetic atom, are from rougher runs with fewer k-points, on the structure relaxed from parallel spins. With the two compared states relaxed and with the full k-points, this state lies 4.5 meV per magnetic atom below the state without moments. The atoms that count as magnetic here are 3/4 of the Y."]}}